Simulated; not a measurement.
{"formula": "Gd", "space_group": "P6_3/mmc", "property": "the elastic constants, and the bulk, shear and Young's moduli", "method": {"name": "small strains, starting from the crystal as relaxed in LDA", "program": "our DFT code", "run_in": "LDA", "as_run": ["Our DFT code strained the relaxed crystal, in LDA."], "in_general": "The cell is strained slightly along each independent direction, its atoms are relaxed, and the elastic constants are read from the stresses, in the ground state's own method and magnetic order. The moduli are Hill's means for a dense polycrystal at 0 K. They say how a perfect crystal gives at first, and nothing of when it yields or breaks. Our DFT code, VASP or ABINIT gives the forces and stresses, and our own scripts fit the constants to them. Outside our DFT code they also relax the atoms, and they correct VASP's stress for its cutoff."}, "notes": ["Our DFT code strained the relaxed crystal, in LDA."], "values": {"bulk_modulus_in_GPa": 41, "shear_modulus_in_GPa": 25, "Young's_modulus_in_GPa": 62}, "structure": {"cell": {"a": 3.478, "c": 5.517}, "sites": [["Gd", "2c", "1/3", "2/3", 0.25]], "relaxed_in": "LDA", "starting_structure": "a measured one from the Crystallography Open Database"}, "notes_on_the_results": {"notes": ["Elastic constants in GPa (atoms relaxed under strains of about 2%, x along a and y in the plane of a and b): C₁₁ = 79.4, C₁₂ = 28.8, C₁₃ = 18.9, C₃₃ = 81.4, C₄₄ = 21.1.", "A polycrystal, by Hill's mean: bulk modulus 41.4 GPa, shear modulus 24.8 GPa, Young's modulus 62.0 GPa, Poisson's ratio 0.25."]}, "run_times": {"this_calculation": ["Our DFT code, LDA relaxation in a fixed cell for the elastic constants, 5 runs (2 atoms, 7,935 k-points, spin-polarised): from 10 s (1 step) to 2.0 min (3 steps) on 16 vCPUs, summing to 5.0 min."]}}